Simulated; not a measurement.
{"material": "amorphous Ge₄₄Se₅₆", "family": "selector and phase-change alloys", "design": {"base": "Ge", "second": "Se", "second_percent": 56, "third": null, "third_percent": 0, "fourth": null, "fourth_percent": 0}, "nominal_atomic_percent": {"Ge": 44.0, "Se": 56.0}, "method": "One cell of this glass, which learned potentials quenched from the melt and DFT then relaxed. One cell's values scatter about the glass's. The melts were cooled under a load, which was chosen to bring six trial glasses near their measured densities. So fast a quench leaves more disorder than a real glass has, and the composition may really crystallise or unmix. VASP then calculated the cells in r²SCAN+rVV10 at one k-point, without spin. A cell counts as relaxed if no force is over 0.15 eV/Å. A learned potential proposes how the ions follow a strain or a field, and directions in which it slides are pinned. That can leave one cell's modulus a fifth too high. The moduli are Voigt's averages, an upper bound. Neighbours are counted within 0.4 Å of the sum of their covalent radii but not across four-membered rings, and their means are over the atoms. The mean bond length averages each kind of bond's median. The formation energy is from the elements' crystals and molecules, whose runs had their own cutoff and k-meshes, with no correction. The electrons' responses are plain r²SCAN's. The spectrum is of independent electrons on a finer mesh, with the empty bands raised by HSE06's shift. Tauc's line is fitted where α is 100,000 to 400,000 per cm. The index is at 1550 nm, from that spectrum alone. The index leaves out the defects' absorption, below the Tauc gap or under 0.25 eV in r²SCAN. A nearly gapless cell's index can be a fifth from the others'.", "check_against_measurements": {"summary": "Against measurements on chalcogenide films and glasses, this method's mean error, and its root-mean-square error in a change, were: density 3% low and 4% (32 cases, and 1 with no value); Young's modulus 14% low and 20% (32 cases); index 7% high and 11% (18 cases); dielectric constant κ 4% high and 24% (8 cases, and 2 with no value); Tauc gap 22% low and 29% (27 cases). Over amorphous materials of all sorts, they were 1% high and 2% for 50 bond lengths, and 1% high and 13% for 53 coordination numbers. Between like materials the Tauc gap did no better than predicting no change. There were too few cases to judge dielectric constant κ. No formation energy or thermal conductivity was compared.", "properties": {"density": {"bar": "met", "least_change_taken_as_resolved": "10%"}, "Young's modulus": {"bar": "missed, with an error in a change of 20%, against a bar of 13% and 44% for predicting no change", "least_change_taken_as_resolved": "22%"}, "refractive index": {"bar": "missed, with an error in a change of 11%, against a bar of 3.5% and 22% for predicting no change", "least_change_taken_as_resolved": "13%"}, "mean bond length": {"bar": "missed, with an error in a change of 2.7% among films, against a bar of 2% and 22% for predicting no change", "least_change_taken_as_resolved": "4%"}, "mean coordination number": {"bar": "missed, with an error in a change of 13% (15% among films), against a bar of 10% and 69% for predicting no change", "least_change_taken_as_resolved": "17%"}}, "failed": {"Tauc gap, between like materials": "an error in a change of 29%, against a bar of 9% and 24% for predicting no change"}}, "atoms_in_the_cell": {"Ge": 44, "Se": 56}, "density_g_per_cm3": 4.554, "youngs_modulus_gpa": 22.815, "mean_coordination": 2.86, "mean_bond_length_angstrom": 2.461, "formation_energy_ev_per_atom": -0.154, "bulk_modulus_gpa": 18.911, "shear_modulus_gpa": 8.782, "failures": [], "structure_from_the_learned_potential": {"cubic_cell_side_angstrom": 13.969, "positions_angstrom": {"Ge": [[7.554, 8.326, 8.996], [4.308, 13.302, 6.845], [6.498, 2.555, 13.809], [4.201, 13.512, 0.853], [11.793, 12.59, 6.884], [8.054, 7.445, 5.632], [6.839, 4.509, 12.103], [13.076, 9.479, 11.347], [0.822, 6.744, 1.732], [3.977, 0.69, 8.869], [5.868, 1.891, 9.884], [10.487, 8.852, 0.631], [3.895, 8.173, 0.994], [3.055, 11.689, 2.471], [0.22, 4.642, 8.206], [11.484, 5.058, 0.574], [9.131, 2.006, 10.055], [6.794, 4.941, 3.47], [1.539, 10.115, 6.859], [6.901, 10.407, 1.297], [5.56, 10.346, 11.447], [12.103, 13.417, 10.089], [9.1, 5.554, 2.921], [11.757, 9.481, 9.074], [7.061, 4.91, 8.749], [5.035, 7.899, 11.638], [6.81, 13.038, 3.991], [3.608, 11.225, 9.926], [9.472, 10.776, 4.246], [2.338, 7.641, 9.005], [0.792, 1.575, 1.581], [0.46, 12.697, 4.541], [11.965, 1.435, 13.539], [11.935, 12.016, 13.211], [9.254, 1.778, 2.535], [12.764, 4.101, 2.606], [13.956, 4.701, 12.387], [13.253, 1.307, 7.553], [10.836, 6.629, 8.05], [12.208, 12.057, 1.79], [4.568, 2.426, 3.067], [2.289, 2.335, 5.828], [5.058, 4.581, 6.285], [0.155, 8.537, 0.038]], "Se": [[6.345, 11.709, 13.334], [11.776, 4.665, 8.84], [10.471, 3.875, 3.816], [13.932, 2.27, 5.491], [13.282, 6.329, 3.506], [0.029, 12.979, 7.791], [9.143, 13.197, 4.325], [7.837, 9.447, 6.763], [2.822, 10.221, 0.51], [8.839, 2.409, 0.263], [12.071, 8.328, 6.96], [13.873, 2.399, 9.504], [7.14, 6.935, 12.018], [3.031, 4.267, 4.706], [7.421, 2.398, 8.129], [6.286, 8.127, 1.27], [10.539, 11.636, 8.711], [5.974, 10.851, 3.487], [7.265, 0.917, 11.471], [4.687, 7.483, 9.315], [11.484, 3.571, 12.592], [9.993, 7.966, 9.872], [9.025, 5.599, 6.82], [4.002, 10.985, 7.462], [3.209, 1.784, 0.886], [11.582, 1.002, 1.854], [1.18, 4.619, 0.626], [3.384, 6.89, 12.995], [0.706, 12.867, 1.978], [9.255, 10.963, 1.575], [10.729, 10.143, 12.341], [1.725, 9.71, 10.097], [6.568, 13.44, 6.313], [13.66, 11.952, 11.487], [5.858, 6.75, 4.801], [3.096, 0.212, 4.957], [12.634, 9.516, 1.805], [7.395, 10.578, 10.0], [6.706, 3.153, 4.996], [5.413, 4.423, 1.656], [0.285, 1.194, 13.145], [2.688, 13.427, 10.412], [1.198, 5.933, 10.172], [12.022, 11.28, 4.951], [1.669, 10.532, 4.362], [4.987, 4.014, 10.529], [3.117, 2.738, 8.015], [12.457, 6.726, 13.056], [6.229, 0.421, 2.083], [2.166, 7.756, 6.665], [8.796, 4.458, 10.627], [2.918, 7.185, 2.876], [9.551, 7.71, 3.811], [10.569, 13.836, 12.319], [9.213, 5.841, 0.608], [10.984, 0.863, 6.906]]}}, "structure_relaxed_by_dft": {"cubic_cell_side_angstrom": 14.057, "positions_angstrom": {"Ge": [[7.428, 8.445, 9.062], [4.255, 13.39, 6.829], [6.735, 2.543, 13.9], [4.539, 13.17, 1.058], [11.813, 12.836, 7.208], [7.984, 7.492, 5.693], [6.815, 4.588, 12.239], [13.122, 9.494, 11.607], [0.888, 6.709, 1.801], [4.061, 0.691, 8.872], [5.988, 1.874, 9.928], [9.937, 9.366, 0.81], [3.907, 8.175, 0.912], [3.099, 11.51, 2.633], [0.039, 4.874, 8.167], [11.731, 5.152, 0.585], [9.287, 2.159, 10.119], [6.889, 4.881, 3.328], [1.012, 10.18, 6.554], [7.234, 10.387, 0.902], [5.262, 10.472, 11.39], [12.305, 13.609, 10.428], [9.186, 5.657, 2.845], [11.749, 9.586, 9.31], [7.079, 5.017, 8.936], [4.831, 7.983, 11.628], [7.026, 13.038, 3.981], [3.43, 11.337, 9.827], [9.552, 11.002, 4.435], [2.191, 7.85, 8.892], [1.381, 1.297, 1.489], [13.935, 12.58, 3.766], [12.269, 1.437, 13.807], [12.108, 12.023, 13.493], [9.518, 1.818, 2.566], [12.953, 4.136, 2.647], [0.191, 4.564, 12.511], [13.402, 1.464, 7.614], [10.747, 6.705, 8.294], [12.358, 11.573, 1.941], [4.697, 2.2, 2.851], [2.356, 2.318, 5.875], [5.268, 4.415, 6.19], [0.042, 8.486, 0.141]], "Se": [[5.961, 11.968, 13.226], [11.735, 4.722, 9.009], [10.597, 3.994, 3.796], [0.013, 2.43, 5.548], [13.544, 6.306, 3.667], [0.028, 13.224, 7.897], [9.252, 13.431, 4.714], [7.707, 9.516, 6.797], [2.823, 10.211, 0.499], [9.057, 2.754, 0.348], [11.948, 8.394, 7.17], [14.01, 2.649, 9.521], [6.976, 7.037, 11.968], [3.212, 4.18, 4.708], [7.544, 2.511, 8.201], [6.232, 8.162, 1.208], [10.661, 12.003, 9.169], [6.442, 10.848, 3.29], [7.475, 0.925, 11.468], [4.537, 7.556, 9.274], [11.772, 3.536, 12.761], [9.907, 8.097, 10.077], [8.95, 5.69, 6.972], [3.747, 11.131, 7.417], [3.675, 1.357, 0.419], [11.879, 0.949, 2.003], [1.264, 4.569, 0.716], [3.255, 6.888, 13.008], [1.248, 12.821, 1.543], [9.93, 11.694, 1.875], [10.747, 10.262, 12.568], [1.556, 9.848, 10.077], [6.505, 13.587, 6.246], [13.791, 11.945, 11.721], [5.885, 6.642, 4.74], [2.827, 0.088, 5.089], [12.323, 9.105, 1.861], [7.261, 10.673, 10.156], [6.876, 3.008, 4.765], [5.444, 4.278, 1.552], [0.454, 1.183, 13.199], [2.743, 13.558, 10.461], [0.91, 6.29, 10.079], [11.891, 11.258, 5.515], [1.011, 10.342, 4.099], [4.983, 3.913, 10.693], [3.174, 2.752, 8.061], [12.748, 6.644, 13.003], [6.558, 0.36, 2.038], [2.02, 7.929, 6.543], [8.828, 4.577, 10.811], [3.003, 7.148, 2.823], [9.488, 7.774, 3.892], [10.783, 13.917, 12.688], [9.56, 6.202, 0.581], [11.1, 1.045, 7.046]]}}, "run_times": ["melt and quench on a learned NEP in LAMMPS, and an anneal on PET-MAD-S 1.6, 6 runs (100 atoms): 723 to 1,231 s each on 4 vCPUs (AMD EPYC, Intel Xeon).", "r²SCAN+rVV10 relaxation in VASP, 6 runs (100 atoms): 414 to 1,139 s each on 16 vCPUs (AMD EPYC, Intel Xeon).", "r²SCAN response to a field in VASP, 4 runs (100 atoms): 1,394 to 2,604 s each on 16 vCPUs (AMD EPYC, Intel Xeon).", "r²SCAN+rVV10 force constants in VASP, 4 runs (100 atoms): 352 to 466 s each on 16 vCPUs (Intel Xeon).", "r²SCAN+rVV10 elastic constants in VASP, 6 runs (100 atoms): 584 to 890 s each on 16 vCPUs (AMD EPYC, Intel Xeon).", "HSE06 levels in VASP, 4 runs (100 atoms): 144 to 190 s each on 16 vCPUs (AMD EPYC, Intel Xeon).", "r²SCAN optical spectrum in VASP, 4 runs (100 atoms): 378 to 600 s each on 16 vCPUs (AMD EPYC, Intel Xeon)."]}